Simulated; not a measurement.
{"formula": "YCoSn", "space_group": "C2/m", "property": "altermagnetism and spin splitting", "method": {"name": "r²SCAN", "program": "dft", "known_error": "Its classing of a given order agreed with a second analysis for all 137 antiferromagnets in our tests, so it is as sure as the calculated order and structure."}, "notes": ["The values leave out spin–orbit coupling.", "The remaining notes are on the crystal's structure and ground state.", "r²SCAN puts the magnetic metals Cr, Fe and Co too low in energy beside many of their compounds, so one that has been made can seem unstable, most of all where that element is among its competing phases."], "caution": "The crystal's structure or ground state is in some doubt; see the notes after the results.", "structure": {"cell": {"a": 11.447, "b": 4.343, "c": 5.106, "beta": 100.51}, "sites": [["Y", "4i", 0.1291, 0, 0.3138], ["Co", "4i", 0.2076, 0, 0.855], ["Sn", "4i", 0.4035, 0, 0.2004]], "relaxed_in": "r²SCAN", "starting_structure": "a calculated one from the Alexandria database"}, "values": {"is_altermagnet": false, "largest_spin_moment_within_a_sphere_μB": 0.66}, "ground_state": {"method": "r²SCAN", "program": "dft", "energy_above_hull_meV_per_atom": 191, "magnetic_order": "antiferromagnetic"}, "notes_on_the_results": {"notes": ["In the calculated order, spins are opposed in all of the Co–Co pairs at 2.71 Å. The real crystal's pattern can be another.", "It isn't an altermagnet, since an inversion takes one spin's atoms to the other's, which makes the two spins' bands the same at every k-point. None of the orders that were searched is one.", "The remaining notes are on the crystal's structure and ground state.", "Another structure of this formula, one from the Materials Project in space group Pnma, lies 125 meV per atom below the crystal.", "DFT often gives a metal weak moments that the real one lacks, so this one's may not be real."]}}